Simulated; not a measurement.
{"formula": "LiNpSn2Cl8", "space_group": "P-1", "property": "magnetic ground state among collinear orders", "method": {"name": "r²SCAN+U (U = 1 eV on Np)", "program": "dft", "known_error": "Our tests don't give its error for the magnetic order of a compound of Np or Pu, and it can choose the wrong order, or give one to a crystal that really has none."}, "notes": ["The moments are spins alone, and a site's is that within a sphere whose radius is about 0.4 of its atom's shortest bond.", "The values with spin–orbit coupling rest on a further run, with no atom moved and the spins started along c. All the others leave it out. A small change in an actinide's spin doesn't show that the coupling matters little.", "The moments on neptunium are the spins alone, without the orbital moment, which opposes the spin and is usually as large or larger. The real moments on neptunium, and their order, may be quite different, or they may vanish.", "With spin–orbit coupling a gap in r²SCAN+U is usually too narrow, so it needn't be nearer the real one than the gap without."], "caution": "Some of these results are doubtful; see the notes after them.", "structure": {"cell": {"a": 6.401, "b": 6.322, "c": 8.674, "alpha": 91.33, "beta": 87.12, "gamma": 91.03}, "sites": [["Li", "1a", 0, 0, 0], ["Np", "1b", 0, 0, 0.5], ["Sn", "2i", 0.4986, 0.5185, 0.7649], ["Cl", "2i", 0.1632, 0.8428, 0.7628], ["Cl", "2i", 0.2839, 0.8543, 0.2688], ["Cl", "2i", 0.2412, 0.3573, 0.5456], ["Cl", "2i", 0.2587, 0.3389, 0.9704]], "relaxed_in": "r²SCAN+U (U = 1 eV on Np)", "starting_structure": "a calculated one from the Alexandria database"}, "values": {"magnetic_order": "ferromagnetic", "kind_of_order_is_decided_in_this_method": false, "net_moment_μB_per_formula_unit": 4.0, "magnetisation_T": 0.13, "site_moments_μB": {"Np": 3.7}, "with_spin_orbit": {"sizes_of_spin_moments_μB": {"Np": 3.58}, "net_spin_moment_μB_per_formula_unit": 3.88}, "without_it_on_the_same_k_points": {"sizes_of_spin_moments_μB": {"Np": 3.7}, "net_spin_moment_μB_per_formula_unit": 4.0}, "list_of_orders": [{"order": "spins opposed in none of the Np–Np pairs at 6.32 Å, all at 6.40 Å and all at 8.67 Å", "energy_meV_per_magnetic_atom": -3.2}, {"order": "spins opposed in none of the Np–Np pairs at 6.32 Å, all at 6.40 Å and none at 8.67 Å", "energy_meV_per_magnetic_atom": -1.6}, {"order": "spins opposed in all of the Np–Np pairs at 6.32 Å, all at 6.40 Å and none at 8.67 Å", "energy_meV_per_magnetic_atom": -1.5}, {"order": "spins opposed in all of the Np–Np pairs at 6.32 Å, none at 6.40 Å and none at 8.67 Å", "energy_meV_per_magnetic_atom": -0.9}, {"order": "parallel spins", "energy_meV_per_magnetic_atom": 0}]}, "ground_state": {"method": "r²SCAN+U", "program": "dft", "energy_above_hull_meV_per_atom": 68}, "notes_on_the_results": {"notes": ["By their coarse meshes of k-points, the list's energies can be several meV off.", "The crystal's relaxation moved far from the starting structure.", "The magnetic order is undecided, since the lowest states are too close to rank with confidence. One of them has opposed spins and no net moment, and the values are for another.", "This is the lowest state found from 12 collinear starts. The list's distances and energies, per Np, are from rougher runs with fewer k-points, on the structure relaxed from parallel spins. With the full k-points, and relaxed only where that promised a gain, the best other state lies within 0.1 meV per Np of it. The gap depends on the order: in r²SCAN+U and on the same k-points, another state, with opposed spins and no net moment, has a gap that is 0.08 eV wider. The list leaves out further states, from −0.9 up.", "The electrons with a U may settle in several states, and this is the lowest that a search found in this cell."]}}